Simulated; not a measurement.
{"fragment": "Al(CH3)2", "formula": "AlC2H6", "covered_by": "O*, 18 in the cell, or 16.7 a nm²", "face": "RuAl(100)", "about": "Part of a network of reactions for the thermal atomic layer deposition of RuAl on itself. The slab was cut from the crystal at rev-vdW-DF2's lattice (a = 2.993 Å), and is 8.8 Å thick, with its lowest 57% of atoms held and Al outermost. In rev-vdW-DF2 it had the lowest surface energy of 8 endings of 5 low-index faces that aren't polar, each in its smallest cell, at chemical potentials midway between those of the film's equilibria with its two neighbouring solids. In rev-vdW-DF2's tests of this slab with Cl, CO and an adatom, a finer k-mesh than the energies' moved an energy of adsorption by up to 0.02 eV (0.9%), a wider cell (where the site was the same) by 0.02 eV (0.9%), and more held layers by 0.02 eV (1.2%), where the percentages are of those energies' mean size.", "method": "Plane-wave PAW DFT in our DFT code. rev-vdW-DF2 made the structures and vibrations, from starts that learned potentials proposed, and r²SCAN+rVV10, optB88-vdW and RPBE are single points on those structures. optB88-vdW is close kin to rev-vdW-DF2, so their agreement shows little. RPBE has no dispersion, so it binds large fragments too weakly, to the slab and to each other. A star marks what is adsorbed. Energies are electronic, with no zero-point energy unless they say so. PET-MAD ran with D3 dispersion. The slab is Al48Ru36, with its lowest 48 atoms held, in a cell of 1.07 nm² by 27.5 Å, with a dipole correction. Its k-mesh is 2×2 shifted for structures and 3×3 for energies, which are extrapolated from a Gaussian smearing of 0.2 eV. Each energy had a search for lower electronic states. rev-vdW-DF2's also tested for a magnet, and the other methods have spin only where it found one. In a bond or a structure the slab's atoms are marked (s) and the layer's (l), and z is from the slab's highest atom under the layer alone. Atoms count as bonded within 1.22 times the sum of their covalent radii plus 0.1 Å, and hollows of different stacking aren't told apart. Wavenumbers are with the slab held still, so by the reduced mass the stretch of a bond to one of its atoms is too low, by up to about half where that atom is much the lighter. The layer is held still too, so the stretch of a heavy atom's bond to one of its light atoms can be several times too low. The layer's copies are spectators, and whatever the equation names is added to them. Every structure has that same count, which stay whole on the slab but are arranged anew, and its energy is taken against the layer alone, as its own search arranged it, which needn't be the lowest way. What is added can squeeze the spectators into the rest of a small cell, which can cost more than on a wide face at this coverage. Only a metal atom that is added, bare or in a complex, may bond to spectators, and not if one of its ligands is their like. Any other bond to one counts as another species, and so as another step. Whether such a layer would form, or last at a process's temperature, isn't tested here.", "the_layer_alone_in_rev-vdW-DF2": {"copies_by_their_bonds": {"O to 2 Al and 2 Ru": 6, "O to 2 Al": 6, "O to 3 Al and 1 Ru": 6}, "copies_under_a_slab_atom": 6, "it_rebuilds_the_face": "It moves atoms of the slab by up to about 1.1 Å."}, "known_errors": ["Against 9 binding energies of H, O and small molecules on Ru, Rh and Ir, derived from measurements, the mean absolute error was 0.33 eV (29% of the mean size) in rev-vdW-DF2, 0.49 (43%) in r²SCAN+rVV10, 0.33 (29%) in optB88-vdW and 0.29 (25%) in RPBE. In rev-vdW-DF2, all of them were too strong. RPBE's error is mostly that of NH₃ and two alkanes, which it binds too weakly or not at all. In rev-vdW-DF2, 7 differences between them of over 0.2 eV (0.61 on average) were 25% off, and 100% had the right sign. So rev-vdW-DF2 missed our pass mark (0.2 eV and 25%, with differences under 50% off and 85% right in sign). Trends between faces are barely tested. No measured case had a halogen, a precursor or a large ligand, or was on Mo or a compound.", "In all 26 whole reactions that were checked against tabulated enthalpies (of metal halides, carbonyls and RuO₄), all four methods put the way from the gaseous precursor to the film too far uphill, by a mean 1.6 to 1.9 eV a molecule (47% to 57% of the mean size). Their spread doesn't show this error, and how it's shared among the steps is unknown.", "That check is of clean faces. Among spectators only two values were checked, water's binding among O on Ru and CO's barrier to burning among O on Rh (with 0.44 of a layer, against the measured 0.5), and the mean absolute error was 0.18 eV (20% of the mean size) in rev-vdW-DF2, 0.33 (37%) in r²SCAN+rVV10, 0.18 (21%) in optB88-vdW and 0.27 (30%) in RPBE. These are too few for a pass.", "A lower arrangement may exist. A fragment that is no step's reactant has seldom had such a start.", "Of 161 random states and tops on covered faces, a search twice as long from another seed found one lower by over 0.1 eV for 29 (18%), by 1.12 eV at most, and only a higher one for 25. It found one for 1 of the 2 that had none.", "In 14 random cases with no spin in the narrower cells, VASP's r²SCAN+rVV10 gave the saddles' heights over their two ends within 0.008 eV of this program's on average (1.0% of their mean size), and 0.04 eV at worst."], "search": "The learned potential PET-MAD relaxed 124 starts, and then 192 changes to the lowest. Some were set aside, as two spectators came within bonding distance (63 starts); one of the slab's atoms left its site (22 starts). Another learned potential relaxed the lowest again. DFT relaxed 5 of the proposed structures.", "reaction": "Al(solid) + 2 CH4(g) → Al(CH3)2* + H2(g)", "its_energy_eV": {"covered": {"rev-vdW-DF2": -1.73, "r²SCAN+rVV10": -1.9, "optB88-vdW": -2.04, "RPBE": -0.92, "range": "1.12 eV, 68% of their mean size (0.31 eV without RPBE)", "signs": "agree"}, "clean": {"rev-vdW-DF2": 0.85, "r²SCAN+rVV10": 0.88, "optB88-vdW": 0.69, "RPBE": 1.46}}, "rise_from_the_clean_face_eV": {"rev-vdW-DF2": -2.58, "r²SCAN+rVV10": -2.78, "optB88-vdW": -2.73, "RPBE": -2.38, "range": "0.40 eV, 15% of their mean size (0.20 eV without RPBE)", "signs": "agree"}, "in_rev-vdW-DF2": {"bonded": "Al to 2 Al; Al to a spectator's O (×2)", "bonded_on_the_clean_face": "Al to 4 Al and 1 Ru; C to 1 Al", "bonds_to_the_slab_Å": {"Al1–Al(s)": [3.12, 3.12]}, "own_bonds_Å": {"Al1–C2": 1.97, "C2–H3": 1.1, "C2–H4": 1.1, "C2–H5": 1.1, "Al1–C6": 1.96, "C6–H7": 1.1, "C6–H8": 1.1, "C6–H9": 1.1}, "bader_charge_e": 0.89, "bader_charges_e": {"Al1": 2.38, "C2": -0.71, "H3": -0.0, "H4": -0.01, "H5": -0.03, "C6": -0.71, "H7": 0.01, "H8": -0.01, "H9": -0.04}, "work_function_eV": {"the_layer_alone": 5.4, "with_it": 5.49}, "wavenumbers_cm-1": "73 89 103 112 131 164 207 312 322 571 586 606 680 687 701 1191 1202 1391 1395 1399 1412 2914 2921 2974 2981 2990 3009", "to_the_nearest_spectators_Å": ["Al1–O(l) 1.87", "Al1–O(l) 1.87", "H4–O(l) 3.20"], "structure_Å": "Al1 0.00 0.00 2.39; C2 -1.66 0.15 3.44; H3 -1.49 -0.16 4.48; H4 -2.05 1.19 3.48; H5 -2.48 -0.47 3.05; C6 1.76 -0.19 3.23; H7 1.90 -1.19 3.66; H8 1.86 0.55 4.04; H9 2.61 -0.02 2.54; Al(s) 1.47 1.31 -0.03; Al(s) -1.66 -0.79 -0.14; O(l) 0.12 1.42 1.18; O(l) -0.30 -1.17 0.96; O(l) -2.54 3.42 1.24"}, "notes": ["Al(CH3)2* is bound differently on the clean face (Al to 4 Al and 1 Ru; C to 1 Al), so the two faces' values are of unlike states."], "doubts": ["Some of these results are doubtful; see the notes after them."], "notes_on_the_results": {"doubts": ["Al(CH3)2*, with the layer, moves an atom of the slab by about 1.7 Å, so it doesn't simply lie on the face as that was cut.", "In rev-vdW-DF2 1 of 5 starts of Al(CH3)2* didn't stay as they were. The lowest of those moved an atom of the surface by 2.7 Å, 0.16 eV below the given state, which may be short-lived."]}, "run_times": ["a search for a fragment's layers with the learned potential PET-MAD (109 atoms): 3,048 s on 16 vCPUs (AMD EPYC).", "anneals by molecular dynamics, and relaxations with a learned potential, and not DFT (102 atoms): 70 s on one shared H100.", "relaxations with a learned potential, and not DFT, 2 runs (102 to 111 atoms): 1 s each on one shared H100.", "rev-vdW-DF2 relaxation of a slab in our DFT code, 7 runs (102 to 111 atoms): 47 to 532 s each on 16 vCPUs (AMD EPYC, Intel Xeon).", "rev-vdW-DF2 single point on a slab in our DFT code, with a search for lower electronic states, 6 runs (102 to 111 atoms): 32 to 929 s each on 16 vCPUs (AMD EPYC, Intel Xeon).", "a search for a fragment's poses with the learned potential PET-MAD (93 atoms): 496 s on 16 vCPUs (AMD EPYC).", "a search for a fragment's poses among spectators with the learned potential PET-MAD (111 atoms): 1,818 s on 16 vCPUs (AMD EPYC).", "r²SCAN+rVV10 single point on a slab in our DFT code, with a search for lower electronic states, 3 runs (102 to 111 atoms): 172 to 384 s each on 16 vCPUs (AMD EPYC, Intel Xeon).", "optB88-vdW single point on a slab in our DFT code, with a search for lower electronic states, 3 runs (102 to 111 atoms): 43 to 68 s each on 16 vCPUs (AMD EPYC).", "RPBE single point on a slab in our DFT code, with a search for lower electronic states, 3 runs (102 to 111 atoms): 47 to 58 s each on 16 vCPUs (AMD EPYC).", "rev-vdW-DF2 force constants of an adsorbate by finite differences in our DFT code, 2 runs (111 atoms): 368 to 388 s each on 16 vCPUs (AMD EPYC)."]}